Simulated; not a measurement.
{"formula": "Pu2Br3F", "space_group": "C2/m", "property": "relaxed structure and formation energy", "method": {"name": "r²SCAN+rVV10", "program": "dft", "known_error": "On compounds of Pa to Cm in our tests, with or without rVV10, it missed over 50 measured formation enthalpies by 0.07 to 0.08 eV per atom and 147 volumes by 2.2% on average."}, "notes": ["The values with spin–orbit coupling rest on a further run, with no atom moved and the spins started along c. All the others leave it out. With Pa to Cm we haven't tested the coupling's effect on the formation energy against measurement, and it can differ much between functionals and between programs.", "The hull is built from a list of measured and predicted phases of these elements, in the same method. Most of those were relaxed by a learned potential and then loosely by DFT, which in a few left the potential's cell as it was.", "In our tests the cohesive energies of Th to Cm missed by up to 1 eV per atom.", "The density takes Pu's mass number as 244.", "The states at the Fermi level are averaged over about 0.1 eV.", "A label such as Pu1 counts that element's sites, in the structure's order.", "The formation energy is relative to distorted δ-Pu (not its usual form, antiferromagnetic in r²SCAN+rVV10, unlike the real metal), solid Br₂ and F₂ molecules.", "Our list of phases has no other structure of this formula, so none was compared.", "A partly filled 5f shell has several states in r²SCAN, and a calculation can end in one that is up to 0.1 eV per atom above the lowest, with another gap and another ranking of the magnetic orders. In our tests, r²SCAN's volumes for metals with moments on plutonium ran from 6% too small to 10% too large.", "The moments on plutonium are the spins alone, without the orbital moment, which opposes the spin and is usually as large or larger. The real moments on plutonium, and their order, may be quite different, and in many such metals they vanish. With five 5f electrons plutonium's real moment is about 1 μB at most, and with six it is zero, so a larger spin here doesn't mean a larger real moment.", "Plutonium has no stable isotope, so this crystal is radioactive.", "DFT can miss strong correlation in the 5f bands of plutonium, so the real states at the Fermi level may be quite different.", "Without a U, r²SCAN+rVV10 can turn an insulating oxide or halide with moments into a metal.", "r²SCAN+rVV10 can give a metal moments that are too large, or that the real one lacks, and can choose the wrong order."], "structure": {"cell": {"a": 17.098, "b": 4.036, "c": 12.321, "beta": 124.49}, "sites": [["Pu", "4i", 0.1486, 0, 0.0249], ["Pu", "4i", 0.2751, 0, 0.6362], ["Br", "4i", 0.0633, 0, 0.1879], ["Br", "4i", 0.3596, 0, 0.1623], ["Br", "4i", 0.3804, 0, 0.5045], ["F", "4i", 0.3073, 0, 0.8526]], "relaxed_in": "r²SCAN+rVV10", "before_relaxation": {"source": "a calculated one from the Alexandria database", "space_group": "C2/m", "cell": {"a": 17.584, "b": 4.087, "c": 12.823, "beta": 125.74}, "sites": [["Pu", "4i", 0.1524, 0, 0.0306], ["Pu", "4i", 0.2815, 0, 0.6449], ["Br", "4i", 0.061, 0, 0.1806], ["Br", "4i", 0.3577, 0, 0.1515], ["Br", "4i", 0.3674, 0, 0.5001], ["F", "4i", 0.3036, 0, 0.8488]]}}, "values": {"formation_energy_eV_per_atom": -2.237, "energy_above_hull_meV_per_atom": 72, "cohesive_energy_eV_per_atom": 4.36, "band_gap_eV": 0.0, "states_at_fermi_level_per_eV_per_atom": 0.64, "unenhanced_sommerfeld_coefficient_mJ_per_K2_per_mol_of_atoms": 1.5, "density_g_per_cm3": 7.08, "volume_Å3_per_atom": 29.2, "magnetic_order": "ferromagnetic", "kind_of_order_is_decided_in_this_method": true, "net_moment_μB_per_formula_unit": 12.0, "formation_energy_with_spin_orbit_eV_per_atom": -2.155, "band_gap_with_spin_orbit_eV": 0.0, "states_at_fermi_level_with_spin_orbit_per_eV_per_atom": 0.74, "dimensions_of_bonding": 3, "is_polar": false, "nearest_neighbours_Å": {"Pu–F": 2.37, "Pu–Br": 2.99}, "neighbours": {"Pu1": "2 F at 2.37 Å (117° apart) and 5 Br at 2.99 to 3.08 Å", "Pu2": "1 F at 2.40 Å, 5 Br (2 at 2.99, 1 at 3.03 and 2 at 3.10 Å) and 2 Pu at 3.58 Å [PuFBr₅ octahedron, angles 71 to 107°]", "Br1": "4 Pu (1 at 3.04, 1 at 3.08 and 2 at 3.10 Å)", "Br2": "3 Pu (1 at 2.99 and 2 at 3.01 Å)", "Br3": "3 Pu (2 at 2.99 and 1 at 3.03 Å)", "F": "3 Pu (2 at 2.37 and 1 at 2.40 Å)"}, "lowest_mixture_of_other_formulas": [{"formula": "Pu3Br7", "space_group": "P6_3mc", "share_of_atoms": 0.655, "formation_energy_eV_per_atom": -1.907, "structure_is_from": "Alexandria"}, {"formula": "Pu2BrF4", "space_group": "R-3m", "share_of_atoms": 0.292, "formation_energy_eV_per_atom": -3.637, "structure_is_from": "Alexandria"}, {"formula": "Pu", "share_of_atoms": 0.054}], "energy_above_that_mixture_meV_per_atom": 72}, "notes_on_the_results": {"notes": ["DFT reaches this structure both by itself and after a learned potential has taken the relaxation's first steps. No distortion of lower symmetry was looked for, except any that an order of spins or orbitals brings, so the crystal may be unstable against one.", "Through its 5 Br and 2 F, Pu1 shares edges with 7 Pu, and corners with 2 Pu. Through its 5 Br and 1 F, Pu2 shares edges with 6 Pu, and corners with 2 Pu (Pu–Br–Pu 139°)."]}, "run_times": {"relaxation_and_ground_state": ["The learned potential PET-OMat, first guess at the structure, which DFT may not use (12 atoms): 14 s on 4 vCPUs (Intel Xeon).", "r²SCAN+rVV10 single point, 2 runs (12 atoms, 36 k-points, spin-polarised): 2.2 to 4.0 min each on 4 vCPUs (Intel Xeon).", "r²SCAN+rVV10 single point, 31 runs (spin-polarised): from 28 s (12 atoms, 60 k-points, light settings) to 8.8 min (24 atoms, 40 k-points, light settings) on 16 vCPUs, summing to 80 min.", "r²SCAN+rVV10 single point (48 atoms, 80 k-points, spin-polarised): 2.7 h on 32 vCPUs (Intel Xeon).", "r²SCAN+rVV10 relaxation, 4 runs (spin-polarised): from 3.3 min (12 atoms, 48 k-points, 5 steps) to 33 min (48 atoms, 40 k-points, 4 steps) on 16 vCPUs, summing to 58 min.", "r²SCAN+rVV10 single point, with its SCF unconverged (48 atoms, 80 k-points, spin-polarised): 80 min on 16 vCPUs (Intel Xeon).", "r²SCAN+rVV10 single point with band energies, 2 runs (12 atoms, 320 k-points, spin-polarised): 4.5 min (bands at 28 k-points) and 5.7 min (bands at 237 k-points) on 16 vCPUs (Intel Xeon).", "r²SCAN+rVV10 single point with density of states (12 atoms, 81 k-points, 648-point k-mesh for the density of states, spin-polarised): 2.1 min on 16 vCPUs (Intel Xeon).", "r²SCAN+rVV10+SOC single point with density of states (12 atoms, 81 k-points, 648-point k-mesh for the density of states): 17 min on 16 vCPUs (Intel Xeon).", "Together these used 152 vCPU-hours."]}}